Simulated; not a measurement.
{"property": "energy of a planar fault", "host": "Be", "host_structure": "hcp", "fault": "inclusion of four cubically stacked layers on (0 0 0 1)", "series": ["The inclusion of four cubically stacked layers on (0 0 0 1) in hcp crystals", "Planar faults in hcp Be"], "definition": "The energy is the excess over the perfect crystal, for each unit of the fault's area. The energy is the whole inclusion's, with both its faces.", "method": "r²SCAN, with plane waves and PAW, in a periodic cell of 16 atoms with no vacuum, and one fault in its 29 Å. The stacking defines the structure, so none was searched for. The atoms and the cell relaxed along the normal, keeping the threefold symmetry. The plane waves faded out smoothly about a cutoff of 300 eV, with Gaussian smearing of 0.2 eV, and energies are taken to zero width. The k-mesh was 49×49×4 (generalised), shifted off Γ. The DFT code's search for lower electronic states ran on each final structure, and included magnetic ones. PBEsol, RPBE and LDA repeated it as single points on r²SCAN's structures, at 300, 300 and 300 eV. The structures were scaled by 0.997 for PBEsol, 1.008 for RPBE and 0.984 for LDA, which brings the pure host to that functional's own volume. There is no spin–orbit coupling, and no vibration or temperature. Neighbours are listed out to 2.70 Å, or to 1.22 times the nearest one's distance if that is more.", "known_errors": "Against measured intrinsic faults in eight fcc metals, three of them from compilations, the median error was 7% (11 mJ/m²) in r²SCAN, 9% in PBEsol and 21% in RPBE. Other stackings weren't checked, nor any hcp metal but Co. Cells half as long again moved 14 faults' energies by 1.2 mJ/m² (0.5%) on average, and at most by 9 (2.5%). A metal's expansion is an estimate, corrected by its leftover stress and a guessed stiffness, and can differ by 0.05 Å from its relaxed structure's.", "fault_energy_mJ_per_m2": {"r2SCAN": 1145, "PBEsol": 1074, "RPBE": 1093, "LDA": 1065}, "agreement": "The methods agree on the sign. They span 80, or 7% of their mean size.", "at_the_fault_r2SCAN": {"energy_for_each_cell_of_the_plane_meV": 316.6, "area_of_that_cell_ang2": 4.43, "expansion_along_the_normal_ang": 0.14, "before_relaxing_mJ_per_m2": 1215, "layers_by_cubic_or_hexagonal_stacking": "hhhhhhcccchhhhhh", "nearest_inequivalent_atoms": [{"element": "Be", "height_ang": -4.55, "stacking": "hexagonal", "neighbours_ang": "3 Be at 2.204, 3 Be at 2.224, 6 Be at 2.262"}, {"element": "Be", "height_ang": -2.75, "stacking": "cubic", "neighbours_ang": "3 Be at 2.224, 3 Be at 2.249, 6 Be at 2.262"}, {"element": "Be", "height_ang": -0.92, "stacking": "cubic", "neighbours_ang": "6 Be at 2.249, 6 Be at 2.262"}]}, "perfect_crystal_r2SCAN": {"space_group": "P6_3/mmc (194)", "unstrained_cell_to_which_the_indices_refer": {"a_ang": 2.262, "b_ang": 2.262, "c_ang": 3.57, "alpha": 90.0, "beta": 90.0, "gamma": 120.0}, "bulk_modulus_at_fixed_shape_and_sites_GPa": 125, "atoms": [{"element": "Be", "neighbours_ang": "6 Be at 2.211, 6 Be at 2.262"}]}, "structure_r2SCAN": {"space_group": "R-3m (166)", "cell_ang": [[2.262, 0.0, 0.0], [1.131, 1.959, 0.0], [-1.131, 0.653, 28.697]], "atoms_ang": ["Be 0.000 0.000 -0.071", "Be 2.262 1.306 1.714", "Be 1.131 1.959 3.497", "Be 2.262 1.306 5.281", "Be 1.131 1.959 7.063", "Be 2.262 1.306 8.839", "Be 1.131 1.959 10.639", "Be 1.131 0.653 12.470", "Be 0.000 1.306 14.301", "Be 1.131 1.959 16.133", "Be 1.131 0.653 17.933", "Be 1.131 1.959 19.709", "Be 1.131 0.653 21.491", "Be 1.131 1.959 23.275", "Be 1.131 0.653 25.058", "Be 1.131 1.959 26.842"]}, "run_times": ["r²SCAN relaxation of the perfect crystal, in the DFT code (2 atoms): 10 s on 8 vCPUs (AMD EPYC).", "r²SCAN relaxation of a fault, with single points of it and of the perfect crystal, in the DFT code (16 atoms): 139 s on 16 vCPUs (AMD EPYC 9755).", "PBEsol search for the perfect crystal's volume, in the DFT code (2 atoms): 5 s on 8 vCPUs (AMD EPYC).", "PBEsol single points on r²SCAN's structures, in the DFT code (16 atoms): 37 s on 16 vCPUs (Intel Xeon 6975P-C).", "RPBE search for the perfect crystal's volume, in the DFT code (2 atoms): 5 s on 8 vCPUs (AMD EPYC).", "RPBE single points on r²SCAN's structures, in the DFT code (16 atoms): 34 s on 16 vCPUs (AMD EPYC 9755).", "LDA search for the perfect crystal's volume, in the DFT code (2 atoms): 4 s on 8 vCPUs (AMD EPYC).", "LDA single points on r²SCAN's structures, in the DFT code (16 atoms): 51 s on 16 vCPUs (AMD EPYC 9755)."]}